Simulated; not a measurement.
{"formula": "Sr2InIrO6", "space_group": "Fm-3m", "property": "relaxed structure and formation energy", "method": {"name": "r²SCAN", "program": "our DFT code", "known_error": "On oxides and halides in our tests, it missed measured formation enthalpies by 0.07 eV per atom and volumes by 1% on average. Its competing phases and elements may have used any of our builds. Put on one zero, their energies agreed within 0.13 meV per atom in nine of ten, but about one magnetic run in fifty ended in another state."}, "notes": ["A learned potential took the relaxation's first steps, and DFT finished it. No distortion of lower symmetry was looked for, except any that an order of spins or orbitals brings, so the crystal may be unstable against one.", "The values with spin–orbit coupling rest on a further run, with no atom moved and the spins started along c. All the others leave it out. In our tests on six compounds, our DFT code and VASP differed by 0.01 eV per atom on average in the coupling's effect on the formation energy.", "The hull is built from a list of measured and predicted phases of these elements, in the same method. Most of those were relaxed by a learned potential and then loosely by DFT, which in a few left the potential's cell as it was.", "In our tests the cohesive energies of 22 transition metals missed by 0.4 eV per atom on average, and a compound carries its elements' errors in proportion.", "The states at the Fermi level are averaged over about 0.1 eV.", "Our list of phases has no other structure of this formula, so none was compared.", "Without a U, r²SCAN can turn an insulating oxide or halide with moments into a metal.", "The magnetic orders were compared without spin–orbit coupling, which is strong on Ir, and can change which is lowest.", "r²SCAN can give a metal moments that are too large, or that the real one lacks, and can choose the wrong order."], "caution": "Some of these results are doubtful; see the notes after them.", "values": {"formation_energy_eV_per_atom": -2.032, "energy_above_hull_meV_per_atom": 49, "cohesive_energy_eV_per_atom": 5.05, "band_gap_eV": 0.0, "states_at_fermi_level_per_eV_per_atom": 0.39, "unenhanced_sommerfeld_coefficient_mJ_per_K2_per_mol_of_atoms": 0.92, "density_g_per_cm3": 7.26, "volume_Å3_per_atom": 13.23, "magnetic_order": "ferromagnetic", "kind_of_order_is_decided_in_this_method": true, "net_moment_μB_per_formula_unit": 2.0, "formation_energy_with_spin_orbit_eV_per_atom": -2.052, "band_gap_with_spin_orbit_eV": 0.0, "states_at_fermi_level_with_spin_orbit_per_eV_per_atom": 0.26, "dimensions_of_bonding": 3, "is_polar": false, "nearest_neighbours_Å": {"Ir–O": 1.95, "In–O": 2.1, "Sr–O": 2.86}, "neighbours": {"Sr": "12 O at 2.86 Å [SrO₁₂ cuboctahedron]", "In": "6 O at 2.10 Å [InO₆ octahedron]", "Ir": "6 O at 1.95 Å [IrO₆ octahedron]", "O": "1 Ir at 1.95 Å, 1 In at 2.10 Å (Ir–O–In 180°) and 4 Sr at 2.86 Å"}, "shortest_distances_of_other_pairs_Å": {"Sr–In": 3.5, "Sr–Ir": 3.5}, "lowest_mixture_of_other_formulas": [{"formula": "SrIn2O4", "space_group": "Pnma", "share_of_atoms": 0.35, "formation_energy_eV_per_atom": -2.242, "structure_is_from": "the Materials Project"}, {"formula": "Sr2Ir2O7", "space_group": "Imma", "share_of_atoms": 0.275, "formation_energy_eV_per_atom": -1.775, "structure_is_by_analogy": true}, {"formula": "Sr5Ir3O12", "space_group": "P-62m", "share_of_atoms": 0.25, "formation_energy_eV_per_atom": -2.079, "structure_is_by_analogy": true}, {"formula": "Sr3IrO6", "space_group": "P1", "share_of_atoms": 0.125, "formation_energy_eV_per_atom": -2.306, "structure_is_by_analogy": true}], "energy_above_that_mixture_meV_per_atom": 49}, "structure": {"cell": {"a": 8.089}, "sites": [["Sr", "8c", 0.25, 0.25, 0.25], ["In", "4a", 0, 0, 0], ["Ir", "4b", 0.5, 0.5, 0.5], ["O", "24e", 0.2592, 0, 0]], "relaxed_in": "r²SCAN", "before_relaxation": {"source": "a calculated one from the Alexandria database", "space_group": "Fm-3m", "cell": {"a": 8.186}, "sites": [["Sr", "8c", 0.25, 0.25, 0.25], ["In", "4a", 0, 0, 0], ["Ir", "4b", 0.5, 0.5, 0.5], ["O", "24e", 0.259, 0, 0]]}}, "notes_on_the_results": {"notes": ["Through its 12 O, Sr shares faces with 6 Sr, 4 In and 4 Ir, and corners with 12 Sr. Through its 6 O, In shares faces with 8 Sr, and corners with 6 Ir. Through its 6 O, Ir shares faces with 8 Sr, and corners with 6 In.", "The formation energy is relative to fcc Sr (ferromagnetic in r²SCAN, unlike the real metal; the moments lower that metal by about 8 meV per Sr atom), tetragonal In, fcc Ir and O₂ molecules.", "The Ir ions lie on a symmetry axis and, by a rough count from the net moment, may have their d level partly filled. Uniform strains that split it led to no clearly lower state, but no run started from a Jahn–Teller distortion that alternates from ion to ion. So r²SCAN could have missed a gap that needs such a distortion, or an order of the orbitals or charges.", "By the formula's charges, its Ir has four 5d electrons, and in an octahedron spin–orbit coupling usually leaves such an ion with no moment (J = 0). So the real crystal may well have no moments on Ir, and no order of them. In our tests K₂OsBr₆ and Ba₂YIrO₆ kept their moments even with the coupling, though both are really non-magnetic (Warzanowski et al., doi:10.1103/PhysRevB.108.125120, 2023; and Hammerath et al., arXiv:1707.06027, 2017)."]}, "run_times": {"relaxation_and_ground_state": ["The learned potential PET-MAD, first guess at the structure, which DFT may not use (10 atoms): 23 s on 4 vCPUs (AMD EPYC).", "Our DFT code, r²SCAN single point, 12 runs: from 7 s (10 atoms, 4×4×4 k-mesh, spin-polarised) to 28 s (20 atoms, 108 k-points, spin-polarised, light settings) on 4 vCPUs (Intel Xeon), summing to 2.6 min.", "Our DFT code, r²SCAN single point, 2 runs (spin-polarised): 7 s (20 atoms, 360 k-points) and 16 s (40 atoms, 64 k-points, light settings) on 16 vCPUs.", "Our DFT code, r²SCAN relaxation, 2 runs (spin-polarised): 10 s (10 atoms, 7×7×7 k-mesh, 5 steps) and 16 s (20 atoms, 150 k-points, 7 steps) on 16 vCPUs (Intel Xeon).", "Our DFT code, r²SCAN single point with band energies (10 atoms, 9×9×9 k-mesh, bands at 72 k-points, spin-polarised): 13 s on 16 vCPUs (Intel Xeon).", "Our DFT code, r²SCAN single point with band energies (10 atoms, 9×9×9 k-mesh, bands at 3 k-points, spin-polarised): 12 s on 4 vCPUs (Intel Xeon).", "Our DFT code, r²SCAN single point with density of states (10 atoms, 5×5×5 k-mesh, 10×10×10 k-mesh for the density of states, spin-polarised): 13 s on 4 vCPUs (Intel Xeon).", "Our DFT code, r²SCAN+SOC single point with density of states (10 atoms, 5×5×5 k-mesh, 10×10×10 k-mesh for the density of states): 11 s on 16 vCPUs (AMD EPYC).", "Together these used 33 vCPU-minutes."]}}